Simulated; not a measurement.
{"material": "amorphous C₄₆Si₂₄H₁₉N₁₁ at 2.777 g/cm³", "family": "covalent amorphous films", "design": {"base": "C", "second": "Si", "second_percent": 24, "third": "H", "third_percent": 19, "fourth": "N", "fourth_percent": 11, "packing": 103}, "nominal_atomic_percent": {"C": 46.0, "H": 19.0, "N": 11.0, "Si": 24.0}, "method": "One cell of this glass, which learned potentials quenched from the melt and DFT then relaxed. One cell's values scatter about the glass's. Springs hindered gas molecules from forming while it was hot, and where there is Si they also hinder any O from bonding to C or H. The density is an input. So fast a quench leaves far more dangling bonds than a real film has, and the composition may really crystallise or unmix. VASP then calculated the cells in r²SCAN+rVV10 at one k-point, without spin. A cell counts as relaxed if no force is over 0.15 eV/Å. A learned potential proposes how the ions follow a strain or a field, and directions in which it slides are pinned. That can leave one cell's modulus a fifth too high. The moduli are Voigt's averages, an upper bound. Neighbours are counted within 0.4 Å of the sum of their covalent radii but not across four-membered rings, and their means are over the atoms other than hydrogen. The mean bond length averages each kind of bond's median, and leaves out bonds to hydrogen. The formation energy is from the elements' crystals and molecules, whose runs had their own cutoff and k-meshes, with no correction. The electrons' responses are plain r²SCAN's. The spectrum is of independent electrons on a finer mesh, with the empty bands raised by HSE06's shift. The index is at 633 nm, from ε∞ in a finite field, with that spectrum's dispersion. A defect's absorption can pull a cell's index below √ε∞.", "check_against_measurements": {"summary": "Against measurements on deposited films, at their measured densities, this method's mean error, and its root-mean-square error in a change, were: Young's modulus 15% high and 31% (9 cases, and 4 with no value); index 31% high and 76% (10 cases, and 7 with no value); dielectric constant κ 4% low and 23% (13 cases, and 1 with no value). Over amorphous materials of all sorts, they were 1% high and 2% for 50 bond lengths, and 1% high and 13% for 53 coordination numbers. The index did no better than predicting no change. No formation energy or thermal conductivity was compared.", "properties": {"Young's modulus": {"bar": "missed, with an error in a change of 31%, against a bar of 22% and 143% for predicting no change", "least_change_taken_as_resolved": "37%"}, "dielectric constant κ": {"bar": "missed, with an error in a change of 23%, against a bar of 15% and 40% for predicting no change", "least_change_taken_as_resolved": "27%"}, "mean bond length": {"bar": "missed, with an error in a change of 2.7% among films, against a bar of 2% and 22% for predicting no change", "least_change_taken_as_resolved": "4%"}, "mean coordination number": {"bar": "missed, with an error in a change of 13% (15% among films), against a bar of 10% and 69% for predicting no change", "least_change_taken_as_resolved": "17%"}}, "failed": {"refractive index": "an error in a change of 76%, against a bar of 3.5% and 18% for predicting no change"}}, "atoms_in_the_cell": {"C": 52, "H": 21, "N": 13, "Si": 27}, "density_g_per_cm3": 2.777, "youngs_modulus_gpa": 282.533, "mean_coordination": 3.641, "mean_bond_length_angstrom": 1.719, "formation_energy_ev_per_atom": 0.016, "pressure_gpa": 6.038, "bulk_modulus_gpa": 185.791, "shear_modulus_gpa": 113.326, "hse06_gap_between_levels_at_gamma_ev": 0.441, "failures": ["It gave no response to a field. Its ε∞ was very uneven or far too large, as a level in the gap can make it, and is left out."], "structure_from_the_learned_potential": {"cubic_cell_side_angstrom": 9.825, "positions_angstrom": {"C": [[0.431, 9.474, 8.581], [4.288, 5.07, 1.82], [8.156, 5.662, 0.722], [6.8, 4.251, 8.966], [0.838, 7.395, 0.869], [4.123, 3.671, 6.84], [2.579, 0.735, 0.296], [6.058, 1.685, 8.018], [1.142, 5.941, 4.158], [8.806, 4.018, 4.261], [5.6, 0.207, 8.123], [5.901, 4.423, 3.526], [3.86, 7.469, 3.316], [0.888, 5.931, 0.762], [6.722, 7.448, 0.773], [4.965, 6.654, 3.602], [1.927, 0.557, 4.856], [1.516, 0.551, 6.236], [5.763, 3.099, 3.053], [6.303, 8.489, 5.307], [9.545, 5.137, 0.975], [7.372, 8.972, 4.238], [7.129, 0.404, 3.757], [3.574, 3.447, 0.147], [1.466, 3.324, 8.789], [4.84, 6.81, 9.109], [1.938, 9.022, 4.045], [9.13, 2.457, 4.335], [8.26, 6.841, 2.923], [5.906, 8.594, 1.139], [1.891, 2.578, 2.8], [5.372, 1.411, 1.4], [2.345, 1.148, 7.281], [1.343, 3.661, 5.919], [2.132, 5.274, 0.69], [5.16, 5.442, 2.879], [5.265, 2.867, 1.763], [4.437, 3.819, 1.184], [8.068, 7.044, 1.372], [1.667, 5.214, 5.544], [3.099, 9.247, 9.582], [6.262, 6.642, 9.603], [7.286, 5.645, 9.198], [1.835, 7.941, 1.857], [4.441, 0.78, 2.494], [9.218, 8.003, 0.937], [8.66, 8.15, 3.692], [2.348, 4.034, 9.779], [1.589, 9.21, 2.546], [8.273, 2.548, 1.555], [3.09, 7.216, 2.034], [3.177, 5.843, 1.476]], "H": [[8.252, 3.533, 1.986], [4.536, 4.242, 7.667], [2.014, 5.993, 3.516], [6.07, 8.87, 2.17], [2.927, 0.983, 4.77], [9.141, 2.445, 0.905], [4.537, 9.53, 2.481], [7.401, 2.48, 0.932], [3.878, 2.575, 9.415], [6.373, 1.19, 1.832], [6.028, 3.937, 9.651], [7.475, 5.066, 1.347], [4.365, 5.826, 9.254], [7.645, 3.59, 9.112], [1.131, 3.001, 2.137], [2.7, 3.31, 2.825], [9.367, 4.431, 5.108], [7.305, 6.474, 3.297], [3.707, 4.317, 4.273], [6.448, 4.103, 7.954], [9.731, 4.112, 0.704]], "N": [[9.538, 5.488, 7.536], [7.133, 5.803, 5.969], [4.81, 1.113, 5.401], [4.4, 6.25, 6.144], [8.88, 2.612, 7.442], [3.792, 8.65, 6.767], [7.907, 7.959, 7.87], [7.828, 0.466, 9.576], [2.208, 6.889, 8.03], [3.415, 8.506, 4.134], [8.211, 0.391, 6.656], [0.326, 7.802, 6.197], [6.777, 2.89, 5.665]], "Si": [[2.627, 1.009, 2.051], [7.973, 6.238, 7.541], [3.769, 0.04, 7.936], [2.519, 2.962, 7.2], [3.862, 7.118, 7.487], [8.482, 1.372, 2.944], [9.488, 5.337, 3.087], [5.802, 6.733, 5.288], [5.378, 2.359, 6.519], [7.116, 4.393, 4.925], [8.251, 2.02, 5.884], [1.657, 8.183, 9.084], [1.027, 6.383, 6.877], [9.513, 9.268, 2.354], [5.573, 1.424, 3.864], [4.532, 9.211, 5.346], [3.511, 4.898, 5.584], [7.809, 1.524, 8.221], [1.12, 2.337, 4.5], [6.885, 9.059, 7.0], [4.229, 8.049, 0.579], [8.7, 8.852, 9.237], [6.087, 0.318, 0.058], [1.424, 1.331, 8.913], [0.208, 3.839, 7.508], [0.554, 7.74, 4.526], [0.084, 9.387, 6.83]]}}, "structure_relaxed_by_dft": {"cubic_cell_side_angstrom": 9.825, "positions_angstrom": {"C": [[0.422, 9.484, 8.588], [4.29, 5.066, 1.83], [8.152, 5.65, 0.759], [6.829, 4.243, 8.965], [0.826, 7.391, 0.818], [4.129, 3.704, 6.835], [2.654, 0.769, 0.24], [6.063, 1.696, 8.041], [1.139, 5.952, 4.157], [8.811, 3.992, 4.267], [5.61, 0.21, 8.127], [5.912, 4.422, 3.516], [3.847, 7.459, 3.334], [0.883, 5.923, 0.789], [6.709, 7.437, 0.796], [4.964, 6.65, 3.605], [1.925, 0.59, 4.831], [1.544, 0.505, 6.223], [5.769, 3.105, 3.045], [6.319, 8.496, 5.291], [9.542, 5.123, 1.064], [7.37, 8.987, 4.23], [7.11, 0.411, 3.73], [3.603, 3.48, 0.118], [1.492, 3.32, 8.775], [4.841, 6.787, 9.12], [1.952, 9.054, 4.029], [9.125, 2.438, 4.316], [8.232, 6.856, 2.948], [5.9, 8.595, 1.146], [1.859, 2.592, 2.739], [5.364, 1.405, 1.428], [2.343, 1.15, 7.26], [1.33, 3.676, 5.896], [2.125, 5.268, 0.704], [5.167, 5.444, 2.883], [5.276, 2.868, 1.753], [4.452, 3.82, 1.181], [8.056, 7.038, 1.393], [1.668, 5.238, 5.528], [3.091, 9.207, 9.582], [6.263, 6.628, 9.628], [7.299, 5.639, 9.224], [1.829, 7.909, 1.866], [4.413, 0.787, 2.504], [9.202, 7.985, 0.944], [8.661, 8.172, 3.693], [2.357, 4.038, 9.788], [1.576, 9.179, 2.533], [8.27, 2.537, 1.528], [3.085, 7.203, 2.055], [3.177, 5.833, 1.496]], "H": [[8.249, 3.522, 1.964], [4.52, 4.249, 7.696], [1.99, 5.981, 3.474], [6.033, 8.856, 2.188], [2.932, 1.025, 4.759], [9.145, 2.414, 0.883], [4.515, 9.537, 2.523], [7.388, 2.451, 0.921], [3.912, 2.628, 9.357], [6.361, 1.164, 1.865], [6.031, 3.911, 9.612], [7.458, 5.053, 1.373], [4.368, 5.8, 9.264], [7.68, 3.595, 9.152], [1.097, 3.007, 2.071], [2.684, 3.311, 2.749], [9.401, 4.382, 5.112], [7.269, 6.526, 3.341], [3.691, 4.329, 4.25], [6.53, 4.091, 7.933], [9.735, 4.097, 0.787]], "N": [[9.555, 5.493, 7.559], [7.147, 5.796, 5.99], [4.801, 1.129, 5.41], [4.406, 6.281, 6.134], [8.881, 2.615, 7.431], [3.829, 8.676, 6.803], [7.91, 7.951, 7.866], [7.825, 0.46, 9.575], [2.224, 6.891, 8.015], [3.412, 8.512, 4.142], [8.214, 0.393, 6.642], [0.311, 7.799, 6.195], [6.774, 2.886, 5.667]], "Si": [[2.608, 1.01, 2.0], [7.987, 6.236, 7.556], [3.768, 0.066, 7.996], [2.53, 2.951, 7.167], [3.881, 7.137, 7.501], [8.465, 1.364, 2.922], [9.462, 5.347, 3.117], [5.823, 6.739, 5.289], [5.374, 2.369, 6.542], [7.123, 4.388, 4.935], [8.251, 2.008, 5.878], [1.641, 8.172, 9.082], [1.032, 6.397, 6.876], [9.504, 9.255, 2.345], [5.558, 1.435, 3.875], [4.536, 9.215, 5.37], [3.512, 4.928, 5.567], [7.809, 1.536, 8.234], [1.13, 2.356, 4.452], [6.888, 9.056, 6.993], [4.213, 8.025, 0.598], [8.694, 8.845, 9.241], [6.074, 0.324, 0.069], [1.441, 1.323, 8.887], [0.214, 3.838, 7.52], [0.558, 7.759, 4.518], [0.095, 9.396, 6.833]]}}, "run_times": ["melt and quenches on learned NEPs in LAMMPS, and an anneal on PET-MAD-S 1.6, 6 runs (113 to 115 atoms): 5,110 to 6,494 s each on 4 vCPUs (AMD EPYC).", "r²SCAN+rVV10 relaxation in VASP, 6 runs (113 to 115 atoms): 388 to 575 s each on 16 vCPUs (AMD EPYC, Intel Xeon).", "r²SCAN response to a field in VASP, with no result: 34 s on 16 vCPUs (Intel Xeon).", "r²SCAN+rVV10 elastic constants in VASP, 6 runs (113 to 115 atoms): 548 to 1,238 s each on 16 vCPUs (AMD EPYC, Intel Xeon).", "HSE06 levels in VASP, 4 runs (113 to 115 atoms): 69 to 117 s each on 16 vCPUs (AMD EPYC).", "r²SCAN optical spectrum in VASP, 4 runs (113 to 115 atoms): 324 to 503 s each on 16 vCPUs (AMD EPYC, Intel Xeon).", "r²SCAN response to a field in VASP, 3 runs (113 to 115 atoms): 744 to 1,915 s each on 16 vCPUs (AMD EPYC, Intel Xeon).", "r²SCAN+rVV10 force constants in VASP, 3 runs (113 to 115 atoms): 326 to 671 s each on 16 vCPUs (AMD EPYC, Intel Xeon)."]}